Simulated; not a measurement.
{"formula": "Sr4Mg3", "space_group": "P6/mmm", "property": "Bader charges", "method": {"name": "r²SCAN, with Bader's analysis of the density", "program": "our DFT code", "known_error": "In our tests on over 100 crystals, our DFT code's and VASP's mean charges of an element differed by 0.01 e in the median, and by about 0.3 e at most, in perchlorates, where our DFT code's match a calculation with all the electrons."}, "notes": ["Sites are numbered by element in the order of the structure's list, and are given only where an element's atoms differ by 0.05 e or more.", "A Bader charge is not an oxidation state: in a salt it's usually smaller, and in an alloy it also counts how the atoms share the space.", "Our own script averages the atoms' charges, and gives any maximum of the density on a bond between two like atoms of a non-metal or metalloid to those atoms.", "Electrons between the atoms, as in an electride, count as an atom's unless the density has a maximum there."], "caution": "The crystal's structure or ground state is in some doubt; see the notes after the results.", "values": {"mean_charges_e": {"Sr": 0.67, "Mg": -0.89}, "charges_of_unlike_sites_e": {"Sr1": 0.82, "Sr2": 0.52}, "mean_basin_volumes_Å3": {"Sr": 35.7, "Mg": 45.9}}, "structure": {"cell": {"a": 6.714, "c": 7.184}, "sites": [["Sr", "2c", "1/3", "2/3", 0], ["Sr", "2e", 0, 0, 0.2594], ["Mg", "3g", 0.5, 0, 0.5]], "relaxed_in": "r²SCAN", "starting_structure": "a calculated one from the Alexandria database"}, "ground_state": {"method": "r²SCAN", "program": "our DFT code", "energy_above_hull_meV_per_atom": 101, "magnetic_order": "none", "kind_of_order_is_decided_in_this_method": false}, "notes_on_the_results": {"notes": ["The remaining notes are on the crystal's structure and ground state.", "Another structure of this formula, one from Alexandria in space group I4/mmm, lies 40 meV per atom below the crystal.", "The magnetic order is undecided, since the lowest states are too close to rank with confidence."]}, "run_times": {"this_property": ["Our DFT code, r²SCAN single point with Bader charges (7 atoms, 448 k-points): 25 s on 4 vCPUs (Intel Xeon)."]}}